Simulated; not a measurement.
{"formula": "HfN0.233C0.767", "space_group": "Fm-3m", "property": "random alloy", "of": {"alloy": "HfN1-xCx", "x": 0.767}, "method": {"name": "r²SCAN on a special quasirandom cell of 60 atoms, at 0 K and without the entropy of mixing", "program": "The DFT code, and icet 4.0 for the arrangement", "known_error": "We have no test on such alloys, and in our tests on six alloys of two metals, the mixing energy missed the measured or fitted one by 17 meV per atom on average, and by 48 in Cu–Au."}, "notes": ["Neither end member was found to have moments, and the cell was calculated without spin.", "The distances are means over each shared site's 6 nearest atoms.", "The formation energy is relative to hcp Hf, graphite and N₂ molecules.", "Our list of phases has no other structure of this formula, so none was compared."], "values": {"mixing_energy_meV_per_atom": -62.3, "interaction_parameter_eV_per_shared_site": -0.697, "formation_energy_eV_per_atom": -1.333, "density_g_per_cm3": 12.89, "volume_Å3_per_atom": 12.3, "volume_above_vegards_law_percent": 0.2, "mean_nearest_neighbour_distances_Å": {"Hf–N": 2.32, "Hf–C": 2.3}}, "structure": {"cell": {"a": 4.616}, "sites": [["Hf", "4a", 0, 0, 0], [{"N": 0.233, "C": 0.767}, "4b", 0.5, 0.5, 0.5]], "relaxed_in": "r²SCAN", "starting_structure": "one between the relaxed HfN and HfC, both begun in the structure of HfN, which is a measured one from the Crystallography Open Database"}, "ground_state": {"method": "r²SCAN", "program": "dft", "energy_above_hull_meV_per_atom": 0}, "notes_on_the_results": {"notes": ["Among measured and predicted phases the hull is of Hf5C4N (Immm) and Hf3C2N (Immm), and lies 62 meV per atom below the end members in this structure, from which the mixing energy is taken.", "The mixing energy takes the end members on the cell's own k-points, and would be −61.8 meV per atom with them on their usual meshes. In our tests on small cells of metals, the k-points left errors of up to 4 meV per atom in the mixing energy.", "The structure is the supercell's average, in HfN's symmetry, and the atoms lie up to 0.04 Å from its sites. A learned potential took the relaxation's first steps, and DFT finished it."]}, "run_times": {"this_property": ["r²SCAN single point, 10 runs (2 atoms): from 1 s (13×13×13 k-mesh, light settings) to 22 s (4,500 k-points) on 4 vCPUs, summing to 63 s.", "r²SCAN single point (60 atoms, 150 k-points): 8.7 min on 16 vCPUs (AMD EPYC).", "r²SCAN relaxation, 4 runs (2 atoms): from 7 s (15×15×15 k-mesh, 4 steps) to 23 s (21×21×21 k-mesh, 2 steps) on 4 vCPUs, summing to 50 s.", "r²SCAN relaxation (60 atoms, 4×4×4 k-mesh, 6 steps): 21 min on 16 vCPUs (AMD EPYC).", "r²SCAN single point with band energies, 2 runs (2 atoms, 12×12×12 k-mesh): 4 s (bands at 256 k-points) and 5 s (bands at 298 k-points) on 4 vCPUs.", "r²SCAN single point with density of states (2 atoms, 18×18×18 k-mesh): 4 s on 4 vCPUs (Intel Xeon).", "r²SCAN+SOC single point with density of states (2 atoms, 18×18×18 k-mesh): 47 s on 4 vCPUs (Intel Xeon).", "The learned potential PET-MAD, first guess at the structure, which DFT may not use (2 atoms): 11 s on 4 vCPUs (Intel Xeon).", "The learned potential PET-MAD, relaxations of the shaken end members, with the choice of their supercell (60 atoms): 32 s on 4 vCPUs (Intel Xeon).", "icet and the learned potential PET-MAD, search for a special quasirandom structure, and its relaxation to start DFT from (60 atoms): 21 s on 4 vCPUs (Intel Xeon).", "Together these used 8.2 vCPU-hours.", "Of these, the runs added for a random alloy's supercell used 8.2 vCPU-hours.", "Its runs, timed or not, include those on its pure end members."]}}